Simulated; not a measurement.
{"formula": "C13H11N3O2Os", "space_group": "P-1", "property": "Bader charges", "method": {"name": "r²SCAN+rVV10, with Bader's analysis of the density", "program": "our DFT code", "known_error": "In our tests on over 100 crystals, our DFT code's and VASP's mean charges of an element differed by 0.01 e in the median, and by about 0.3 e at most, in perchlorates, where our DFT code's match a calculation with all the electrons."}, "notes": ["Sites are numbered by element in the order of the structure's list, and are given only where an element's atoms differ by 0.05 e or more.", "A Bader charge is not an oxidation state: in a salt it's usually smaller, and in an alloy it also counts how the atoms share the space.", "Our own script averages the atoms' charges, and gives any maximum of the density on a bond between two like atoms of a non-metal or metalloid to those atoms.", "The values leave out spin–orbit coupling.", "The remaining notes are on the crystal's structure and ground state.", "In a crystal of molecules, the gap in r²SCAN+rVV10 was typically 35 to 45% narrower than by G₀W₀ in our tests."], "values": {"mean_charges_e": {"Os": 1.34, "C": 0.34, "O": -1.22, "N": -1.31, "H": 0.05}, "charges_of_unlike_sites_e": {"C1": 0.91, "C2": -0.02, "C3": 1.01, "C4": -0.04, "C5": 0.9, "C6": -0.01, "C7": 0.48, "C8": 1.01, "C9": 0.0, "C10": 0.48, "C11": -0.03, "C12": -0.23, "C13": 0.0, "H1": 0.08, "H2": 0.09, "H3": 0.08, "H4": 0.09, "H5": 0.08, "H6": 0.07, "H7": 0.07, "H8": -0.02, "H9": -0.03, "H10": 0.07, "H11": -0.01}, "mean_basin_volumes_Å3": {"Os": 13.7, "C": 10.0, "O": 19.8, "N": 11.6, "H": 6.6}}, "structure": {"cell": {"a": 7.921, "b": 9.068, "c": 9.683, "alpha": 115.24, "beta": 96.84, "gamma": 103.94}, "sites": [["Os", "2i", 0.1625, 0.3091, 0.1298], ["C", "2i", 0.087, 0.4707, 0.2795], ["C", "2i", 0.1257, 0.8931, 0.2578], ["C", "2i", 0.1325, 0.986, 0.1721], ["C", "2i", 0.1637, 0.9763, 0.4196], ["C", "2i", 0.1798, 0.437, 0.023], ["C", "2i", 0.2042, 0.1552, 0.4987], ["C", "2i", 0.2051, 0.24, 0.4106], ["C", "2i", 0.2139, 0.9578, 0.9349], ["C", "2i", 0.2732, 0.8405, 0.8167], ["C", "2i", 0.3824, 0.1794, 0.8946], ["C", "2i", 0.3867, 0.8955, 0.739], ["C", "2i", 0.4337, 0.4562, 0.2618], ["C", "2i", 0.443, 0.0702, 0.7788], ["O", "2i", 0.0502, 0.5773, 0.3781], ["O", "2i", 0.2027, 0.5199, 0.9585], ["N", "2i", 0.1057, 0.8957, 0.0117], ["N", "2i", 0.1691, 0.1597, 0.251], ["N", "2i", 0.2677, 0.1267, 0.97], ["H", "2i", 0.0991, 0.7557, 0.1922], ["H", "2i", 0.163, 0.9036, 0.484], ["H", "2i", 0.2316, 0.2271, 0.6257], ["H", "2i", 0.2329, 0.7083, 0.7947], ["H", "2i", 0.2341, 0.3782, 0.4671], ["H", "2i", 0.4342, 0.805, 0.6504], ["H", "2i", 0.4247, 0.3158, 0.9303], ["H", "2i", 0.4594, 0.5953, 0.3161], ["H", "2i", 0.4683, 0.4263, 0.3576], ["H", "2i", 0.4671, 0.8794, 0.278], ["H", "2i", 0.4716, 0.5727, 0.8116]], "relaxed_in": "r²SCAN+rVV10", "starting_structure": "a measured one from the Crystallography Open Database"}, "ground_state": {"method": "r²SCAN+rVV10", "program": "our DFT code", "energy_above_hull_meV_per_atom": 217, "magnetic_order": "none"}, "run_times": {"this_property": ["Our DFT code, r²SCAN+rVV10 single point with Bader charges (60 atoms, 80 k-points): 1.8 min on 16 vCPUs (Intel Xeon)."]}}